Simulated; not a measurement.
{"formula": "BiVO4", "space_group": "I4_1/a", "property": "the electronic and static permittivities, Born charges and optical vibrations at Γ", "method": {"name": "the dielectric response, starting from the crystal as relaxed in r²SCAN+D3", "program": "our DFT code", "run_in": "r²SCAN+D3", "as_run": ["Our DFT code calculated the response to a field and the vibrations at Γ by perturbation theory in r²SCAN+D3, for the relaxed crystal."], "by_quantity": ["birefringence: r²SCAN+D3, of the electrons alone, at long wavelengths; in size", "refractive index: r²SCAN+D3, of the electrons alone, at long wavelengths"], "in_general": "Perturbation theory gives the electronic permittivity and, except in most magnets, the Born charges. Where it can't take the ground state's functional, another stands in. Harmonic vibrations give the ions' part. Against measurements, r²SCAN's electronic permittivity was typically 5% off (HSE06's 2%), at worst 31% high or 66% low, and the top frequency 3%. Across 120 crystals, r²SCAN's static permittivity was typically 4% off below 20, and 21% above. Our DFT code gives the electrons' response and force constants. A repeat uses VASP. Our own scripts take slopes where runs give only forces or Berry phases, impose symmetry and sum rules, find the modes, and apply Gonze and Lee's formulas."}, "notes": ["Our DFT code calculated the response to a field and the vibrations at Γ by perturbation theory in r²SCAN+D3, for the relaxed crystal."], "values": {"electronic_permittivity": 6.5, "static_permittivity": 61.3, "refractive_index": 2.55, "birefringence": 0.203, "lowest_optical_vibration_at_Γ_in_cm⁻¹": 64, "highest_vibration_at_Γ_without_the_longitudinal_shift_in_cm⁻¹": 829, "highest_vibration_at_Γ_with_the_longitudinal_shift_in_cm⁻¹": 892}, "structure": {"origin_choice": 2, "cell": {"a": 5.108, "c": 11.567}, "sites": [["Bi", "4a", 0, 0.25, 0.125], ["V", "4b", 0, 0.25, 0.625], ["O", "16f", 0.1398, -0.001, 0.2959]], "relaxed_in": "r²SCAN+D3", "starting_structure": "a calculated one from the Materials Project"}, "notes_on_the_results": {"notes": ["Electronic permittivity ε∞, with the ions held: 6.84 in the plane of a and b and 5.82 along c, with a mean of 6.50. Well below the gap and above the vibrations, the mean gives a refractive index of 2.550, and the birefringence is 0.203, with the lower index for a field along c.", "Born charges in e, as means over directions: Bi +5.82, V +5.06 (principal values +4.00, +5.59 and +5.59), O −2.72 (principal values −5.00, −2.23 and −0.93).", "Static permittivity, with the ions free and the cell held: 57.6 in the plane of a and b and 68.7 along c, with a mean of 61.3. Of the 54.8 that the ions add to the mean, 29.3 comes from the vibration at 109 cm⁻¹ (kinetic energy 54% O, 27% Bi and 19% V) and 19.7 from that at 74 cm⁻¹ (35% Bi, 35% O and 30% V). The polar vibrations' mean frequency, weighted by what each adds and taken over inverse squares, is 94 cm⁻¹.", "Optical vibrations at Γ, without the longitudinal shift, run from 64 to 829 cm⁻¹, and number 33. The lowest one's kinetic energy is 91% Bi, and the highest one's 100% O. With the field that a long polar wave brings, the highest frequency in any direction is 892 cm⁻¹, and that vibration's kinetic energy is 68% O and 32% V."]}, "run_times": {"this_calculation": ["Our DFT code, r²SCAN+D3 DFPT Γ-point phonons, permittivity and Born charges with their ground state (12 atoms, 128 k-points, 128-point k-mesh for the density and further k-points of its own for the field's response): 39 s on 16 vCPUs (AMD EPYC).", "Our DFT code, r²SCAN+D3 DFPT Γ-point phonons with their ground state (12 atoms, 432 k-points): 50 s on 16 vCPUs (Intel Xeon).", "Together these used 24 vCPU-minutes."]}}